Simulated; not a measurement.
{"material": "amorphous As₂₈Sb₂₀Se₅₂", "family": "chalcogenide glasses", "design": {"Ge": 0, "As": 28, "Sb": 20, "Si": 0, "Ga": 0, "chalcogens": {"Se": 100}}, "nominal_atomic_percent": {"As": 28, "Sb": 20, "Se": 52.0}, "method": "One small cell of this glass, which a learned potential quenched from the melt. r²SCAN-D3 in the DFT code relaxed the atoms without spin, in a cell whose volume the potential had set, and HSE06 was run on the result. A gap lies between a cell's highest filled and lowest empty levels at Γ. The gap without tail states leaves about four orbitals per hundred atoms out of each band. The formation energy is from the elements' crystals, with no correction. The quench is many orders of magnitude faster than any real melt's, and the glass has no hydrogen or pores, so a deposited film may be denser or lighter. This composition may crystallise or unmix when it is really melted. In tests r²SCAN-D3 lowered the potential's resting cells by 20 to 75 meV/atom, so the potential's structures are approximate. No glass with Sb and without Ge was compared with measurements. In such selenides this potential has given Sb four Se at 2.72 Å, where measured Ge–Ga–Sb–Se glasses have three at 2.58 Å, so this network may be its artefact.", "check_against_measurements": "None of these values has been checked against measurements.", "atoms_in_the_cell": {"As": 22, "Sb": 16, "Se": 41}, "shows_crystalline_order": false, "formation_energy_ev_per_atom": -0.086, "r2scan_gap_ev": 1.253, "r2scan_gap_without_tail_states_ev": 1.543, "hse06_gap_ev": 1.626, "hse06_gap_without_tail_states_ev": 1.952, "relaxation": {"converged": true, "steps": 30, "energy_change_ev": -2.243, "largest_force_left_ev_per_angstrom": 0.028}, "structure_from_the_learned_potential": {"cubic_cell_side_angstrom": 13.395, "positions_angstrom": {"As": [[4.776, 0.033, 7.666], [10.113, 5.668, 7.051], [2.205, 5.336, 3.447], [6.688, 12.222, 12.689], [0.248, 6.156, 2.177], [10.724, 8.072, 0.745], [9.453, 9.456, 10.991], [4.32, 12.013, 0.149], [1.547, 10.293, 11.584], [2.749, 3.719, 1.632], [5.737, 0.79, 11.374], [8.43, 7.276, 0.113], [2.651, 10.482, 3.229], [3.972, 9.84, 12.349], [2.202, 5.781, 12.593], [9.891, 3.691, 5.437], [13.337, 3.232, 11.562], [1.738, 7.639, 0.821], [5.839, 1.158, 1.756], [5.292, 13.337, 5.205], [12.804, 2.037, 3.519], [10.856, 4.6, 0.748]], "Sb": [[10.261, 9.05, 6.347], [1.562, 5.246, 8.649], [7.472, 6.462, 7.109], [5.317, 4.212, 9.012], [3.729, 8.946, 8.813], [7.421, 0.835, 7.861], [2.672, 11.698, 5.688], [12.586, 11.76, 4.103], [1.467, 7.8, 5.45], [1.587, 0.477, 9.946], [7.151, 8.758, 3.887], [5.106, 5.065, 1.319], [11.506, 11.47, 9.057], [11.126, 0.945, 0.29], [12.27, 2.964, 8.008], [4.823, 2.623, 4.923]], "Se": [[7.828, 13.274, 1.124], [6.933, 8.775, 1.218], [1.514, 6.989, 10.634], [7.603, 13.003, 5.281], [12.208, 4.049, 4.764], [10.55, 4.58, 9.123], [9.677, 9.246, 3.781], [10.3, 1.731, 6.8], [7.65, 1.808, 10.41], [1.697, 10.569, 9.209], [3.293, 1.857, 7.436], [11.295, 8.888, 9.479], [8.744, 5.438, 1.641], [4.572, 5.981, 12.32], [5.255, 10.382, 10.397], [5.77, 2.493, 13.144], [6.892, 3.313, 7.026], [7.113, 6.232, 4.34], [0.039, 6.955, 7.408], [4.393, 9.884, 6.453], [0.989, 11.794, 2.155], [12.882, 7.804, 3.725], [2.252, 2.744, 11.072], [4.782, 11.237, 2.396], [0.096, 0.483, 5.295], [3.053, 1.804, 3.026], [11.431, 6.374, 12.548], [0.032, 2.19, 0.304], [0.407, 10.285, 6.035], [3.829, 5.729, 7.417], [7.831, 9.059, 7.267], [6.809, 2.861, 3.144], [9.217, 11.737, 10.244], [1.208, 12.593, 12.208], [10.621, 1.249, 2.867], [6.924, 6.11, 9.728], [12.363, 1.344, 10.149], [3.543, 7.167, 2.448], [9.832, 2.977, 12.71], [10.388, 11.641, 6.71], [10.778, 10.122, 12.896]]}}, "structure_relaxed_by_dft": {"cubic_cell_side_angstrom": 13.395, "positions_angstrom": {"As": [[5.025, 13.142, 8.024], [10.312, 5.816, 6.521], [2.621, 5.638, 3.572], [6.589, 12.108, 12.752], [0.508, 5.988, 2.25], [10.697, 8.192, 0.902], [9.403, 9.516, 10.943], [4.24, 11.806, 0.197], [1.509, 10.764, 11.585], [3.015, 3.93, 1.842], [5.613, 0.684, 11.534], [8.528, 7.077, 0.411], [2.58, 10.65, 3.342], [3.778, 9.726, 12.263], [2.269, 5.548, 12.478], [10.114, 3.775, 5.082], [12.675, 3.188, 11.377], [1.776, 7.448, 0.677], [5.71, 0.893, 2.047], [5.124, 0.068, 5.587], [12.918, 1.944, 3.296], [10.954, 4.635, 1.089]], "Sb": [[10.194, 9.063, 6.214], [1.772, 5.319, 8.419], [7.619, 6.136, 7.198], [5.792, 4.049, 9.557], [3.39, 8.899, 8.766], [7.607, 0.644, 8.053], [2.749, 11.899, 5.769], [12.486, 11.732, 3.848], [1.526, 8.15, 5.018], [1.473, 0.576, 9.425], [6.87, 8.73, 3.866], [5.482, 5.115, 1.356], [11.438, 11.546, 8.924], [10.609, 1.11, 0.18], [12.302, 2.787, 7.805], [4.863, 2.774, 5.08]], "Se": [[7.679, 13.144, 1.21], [6.886, 8.605, 1.191], [1.404, 6.809, 10.581], [7.372, 12.837, 5.503], [12.498, 3.968, 4.622], [11.258, 5.053, 8.567], [9.443, 9.232, 3.722], [10.222, 1.909, 6.55], [7.538, 1.797, 10.732], [1.542, 10.747, 9.203], [3.688, 1.67, 8.441], [11.249, 8.989, 9.422], [9.163, 5.7, 2.309], [4.608, 5.865, 12.207], [5.132, 10.184, 10.356], [5.005, 2.08, 0.015], [6.891, 3.071, 7.264], [6.301, 6.226, 4.093], [0.733, 7.535, 7.425], [4.166, 9.781, 6.362], [1.032, 11.876, 2.018], [12.807, 7.704, 3.562], [1.583, 2.924, 10.627], [4.772, 10.958, 2.382], [0.011, 0.407, 5.122], [3.006, 2.018, 3.222], [11.729, 6.383, 12.952], [13.063, 2.02, 0.023], [0.289, 10.361, 5.803], [4.295, 5.714, 7.859], [7.787, 8.784, 7.153], [6.768, 2.708, 3.272], [9.195, 11.82, 10.257], [2.022, 13.139, 11.79], [10.685, 1.111, 2.844], [7.753, 5.768, 9.764], [11.557, 1.501, 9.999], [3.782, 7.237, 2.135], [9.535, 3.378, 12.983], [10.36, 11.691, 6.542], [10.676, 10.13, 12.901]]}}, "run_times": ["a learned potential's quench at 0.5 K/ps in LAMMPS, 4 melts to a run, 4 runs (400 atoms): 7,382 to 7,442 s each on 4 vCPUs (AMD EPYC).", "a learned potential's quench of 6 small cells in LAMMPS (79 atoms): 211 s on 4 vCPUs (AMD EPYC).", "r²SCAN-D3 relaxation, 6 runs (79 to 80 atoms): 166 to 687 s each on 16 vCPUs (AMD EPYC, Intel Xeon).", "r²SCAN-D3 single point, 6 runs (79 to 80 atoms): 14 to 32 s each on 16 vCPUs (AMD EPYC, Intel Xeon).", "HSE06 single point, 6 runs (79 to 80 atoms): 218 to 525 s each on 16 vCPUs (AMD EPYC, Intel Xeon)."]}